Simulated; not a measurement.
{"series": "on Si(100)-(2×1), with one H on each dimer atom: SiH₂L₂ swaps L for the hydrogen of Si–H", "what_changes": "the ligand L", "about": "These values are gathered from the members' own records, and the series may have further members that aren't given here. A pair of members is compared in the methods that have both. The methods disagree on it if two put it in opposite orders, each by more than any stated margin, and it's otherwise too close to tell if one is within that margin. Signs are counted likewise. A percentage is null where the mean size is within the margin. Agreement between methods doesn't show that they're right.", "quantities": [{"quantity": "the barrier from the lowest earlier minimum on the surface to the saddle, in eV", "methods_and_checks": ["Plane-wave PAW DFT on slabs in VASP 6.6.1, with no zero-point terms. A learned potential proposed the structures, r²SCAN+rVV10 converged them, and any other method is a single point on those. This sort of step hasn't been checked against measurements. Where 17 of our saddles' energies from the gas were set against experiments, mostly for small molecules on silicon and metals, r²SCAN+rVV10 was off by 0.38 eV on average (70% of their mean size), and too low in 16. On the same structures the error was 0.30 eV (55%) in rev-vdW-DF2, 0.28 eV (51%) in RPBE. These checks, and any counts of repeated searches, are from calculations in our DFT code, another code. On our DFT code's structures for 81 cases, VASP's barriers and energies differed from that code's by a mean 0.016 eV in r²SCAN+rVV10 (1.4% of their mean size), by 0.009 eV or less in HSE06-D3(BJ) and RPBE (under 1%), and by 0.031 eV in rev-vdW-DF2 (3%). In the 38 quickest of 64 cases that were repeated whole, r²SCAN+rVV10's values differed by a median 0.013 eV (1%). But three of those searches ended with another path or site, and had values up to fourfold, or 1.5 eV, apart. RPBE has no dispersion term, so can put a state that dispersion binds, as it does a large adsorbed molecule, far too high. The methods' agreement is therefore also counted without it. A value “on a cluster” is a hybrid's on the slab, corrected to the named method on a cluster that is cut from it, and so isn't independent of that hybrid's."], "members": [{"member": "I", "r²SCAN+rVV10": 1.43, "CCSD(T) on a cluster": 1.63, "HSE06-D3(BJ)": 1.37, "rev-vdW-DF2": 1.28, "RPBE": 1.63, "ωB97M-V on a cluster": 1.51}, {"member": "NEt₂", "note": "Its own record lists a doubt.", "r²SCAN+rVV10": 1.25, "HSE06-D3(BJ)": 1.18, "rev-vdW-DF2": 1.19, "RPBE": 2.02, "ωB97M-V on a cluster": 1.25}, {"member": "NHtBu", "r²SCAN+rVV10": 1.45, "HSE06-D3(BJ)": 1.39, "rev-vdW-DF2": 1.36, "RPBE": 2.05, "ωB97M-V on a cluster": 1.53}], "agreement": {"margin": 0.03, "all methods but CCSD(T) on a cluster and RPBE and ωB97M-V on a cluster": {"on_each_member's_sign": {"agree": 3, "disagree": 0}, "on_each_pair's_order": {"agree": 2, "disagree": 0, "too_close_to_tell": 1}}, "all methods": {"on_each_member's_sign": {"agree": 3, "disagree": 0}, "on_each_pair's_order": {"agree": 0, "disagree": 1, "too_close_to_tell": 2}}, "HSE06-D3(BJ) against r²SCAN+rVV10": {"on_each_member's_sign": {"agree": 3, "disagree": 0}, "on_each_pair's_order": {"agree": 2, "disagree": 0, "too_close_to_tell": 1}, "mean_difference": -0.0633, "mean_absolute_difference_as_percent_of_the_mean_size": 4.6, "mean_absolute_difference_in_changes_between_members_as_percent_of_their_mean_size": 5.0}, "rev-vdW-DF2 against r²SCAN+rVV10": {"on_each_member's_sign": {"agree": 3, "disagree": 0}, "on_each_pair's_order": {"agree": 2, "disagree": 0, "too_close_to_tell": 1}, "mean_difference": -0.1, "mean_absolute_difference_as_percent_of_the_mean_size": 7.3, "mean_absolute_difference_in_changes_between_members_as_percent_of_their_mean_size": 45.0}, "RPBE against r²SCAN+rVV10": {"on_each_member's_sign": {"agree": 3, "disagree": 0}, "on_each_pair's_order": {"agree": 0, "disagree": 1, "too_close_to_tell": 2}, "mean_difference": 0.523, "mean_absolute_difference_as_percent_of_the_mean_size": 38.0, "mean_absolute_difference_in_changes_between_members_as_percent_of_their_mean_size": 285.0}, "ωB97M-V on a cluster against r²SCAN+rVV10": {"on_each_member's_sign": {"agree": 3, "disagree": 0}, "on_each_pair's_order": {"agree": 2, "disagree": 0, "too_close_to_tell": 1}, "mean_difference": 0.0533, "mean_absolute_difference_as_percent_of_the_mean_size": 3.9, "mean_absolute_difference_in_changes_between_members_as_percent_of_their_mean_size": 40.0}}}, {"quantity": "the largest rise on the whole way from the reactants to the products, any desorption included, in eV", "methods_and_checks": ["Plane-wave PAW DFT on slabs in VASP 6.6.1, with no zero-point terms. A learned potential proposed the structures, r²SCAN+rVV10 converged them, and any other method is a single point on those. This sort of step hasn't been checked against measurements. Where 17 of our saddles' energies from the gas were set against experiments, mostly for small molecules on silicon and metals, r²SCAN+rVV10 was off by 0.38 eV on average (70% of their mean size), and too low in 16. On the same structures the error was 0.30 eV (55%) in rev-vdW-DF2, 0.28 eV (51%) in RPBE. These checks, and any counts of repeated searches, are from calculations in our DFT code, another code. On our DFT code's structures for 81 cases, VASP's barriers and energies differed from that code's by a mean 0.016 eV in r²SCAN+rVV10 (1.4% of their mean size), by 0.009 eV or less in HSE06-D3(BJ) and RPBE (under 1%), and by 0.031 eV in rev-vdW-DF2 (3%). In the 38 quickest of 64 cases that were repeated whole, r²SCAN+rVV10's values differed by a median 0.013 eV (1%). But three of those searches ended with another path or site, and had values up to fourfold, or 1.5 eV, apart. RPBE has no dispersion term, so can put a state that dispersion binds, as it does a large adsorbed molecule, far too high. The methods' agreement is therefore also counted without it. A value “on a cluster” is a hybrid's on the slab, corrected to the named method on a cluster that is cut from it, and so isn't independent of that hybrid's."], "members": [{"member": "I", "r²SCAN+rVV10": 1.43, "CCSD(T) on a cluster": 1.63, "HSE06-D3(BJ)": 1.37, "rev-vdW-DF2": 1.28, "RPBE": 1.92, "ωB97M-V on a cluster": 1.51}, {"member": "NEt₂", "note": "Its own record lists a doubt.", "r²SCAN+rVV10": 1.25, "HSE06-D3(BJ)": 1.18, "rev-vdW-DF2": 1.19, "RPBE": 2.52, "ωB97M-V on a cluster": 1.25}, {"member": "NHtBu", "r²SCAN+rVV10": 1.45, "HSE06-D3(BJ)": 1.39, "rev-vdW-DF2": 1.36, "RPBE": 2.43, "ωB97M-V on a cluster": 1.53}], "agreement": {"margin": 0.03, "all methods but CCSD(T) on a cluster and RPBE and ωB97M-V on a cluster": {"on_each_member's_sign": {"agree": 3, "disagree": 0}, "on_each_pair's_order": {"agree": 2, "disagree": 0, "too_close_to_tell": 1}}, "all methods": {"on_each_member's_sign": {"agree": 3, "disagree": 0}, "on_each_pair's_order": {"agree": 0, "disagree": 2, "too_close_to_tell": 1}}, "HSE06-D3(BJ) against r²SCAN+rVV10": {"on_each_member's_sign": {"agree": 3, "disagree": 0}, "on_each_pair's_order": {"agree": 2, "disagree": 0, "too_close_to_tell": 1}, "mean_difference": -0.0633, "mean_absolute_difference_as_percent_of_the_mean_size": 4.6, "mean_absolute_difference_in_changes_between_members_as_percent_of_their_mean_size": 5.0}, "rev-vdW-DF2 against r²SCAN+rVV10": {"on_each_member's_sign": {"agree": 3, "disagree": 0}, "on_each_pair's_order": {"agree": 2, "disagree": 0, "too_close_to_tell": 1}, "mean_difference": -0.1, "mean_absolute_difference_as_percent_of_the_mean_size": 7.3, "mean_absolute_difference_in_changes_between_members_as_percent_of_their_mean_size": 45.0}, "RPBE against r²SCAN+rVV10": {"on_each_member's_sign": {"agree": 3, "disagree": 0}, "on_each_pair's_order": {"agree": 0, "disagree": 2, "too_close_to_tell": 1}, "mean_difference": 0.913, "mean_absolute_difference_as_percent_of_the_mean_size": 66.3, "mean_absolute_difference_in_changes_between_members_as_percent_of_their_mean_size": 390.0}, "ωB97M-V on a cluster against r²SCAN+rVV10": {"on_each_member's_sign": {"agree": 3, "disagree": 0}, "on_each_pair's_order": {"agree": 2, "disagree": 0, "too_close_to_tell": 1}, "mean_difference": 0.0533, "mean_absolute_difference_as_percent_of_the_mean_size": 3.9, "mean_absolute_difference_in_changes_between_members_as_percent_of_their_mean_size": 40.0}}}, {"quantity": "the saddle's energy from the gas, in eV", "methods_and_checks": ["Plane-wave PAW DFT on slabs in VASP 6.6.1, with no zero-point terms. A learned potential proposed the structures, r²SCAN+rVV10 converged them, and any other method is a single point on those. This sort of step hasn't been checked against measurements. Where 17 of our saddles' energies from the gas were set against experiments, mostly for small molecules on silicon and metals, r²SCAN+rVV10 was off by 0.38 eV on average (70% of their mean size), and too low in 16. On the same structures the error was 0.30 eV (55%) in rev-vdW-DF2, 0.28 eV (51%) in RPBE. These checks, and any counts of repeated searches, are from calculations in our DFT code, another code. On our DFT code's structures for 81 cases, VASP's barriers and energies differed from that code's by a mean 0.016 eV in r²SCAN+rVV10 (1.4% of their mean size), by 0.009 eV or less in HSE06-D3(BJ) and RPBE (under 1%), and by 0.031 eV in rev-vdW-DF2 (3%). In the 38 quickest of 64 cases that were repeated whole, r²SCAN+rVV10's values differed by a median 0.013 eV (1%). But three of those searches ended with another path or site, and had values up to fourfold, or 1.5 eV, apart. RPBE has no dispersion term, so can put a state that dispersion binds, as it does a large adsorbed molecule, far too high. The methods' agreement is therefore also counted without it. A value “on a cluster” is a hybrid's on the slab, corrected to the named method on a cluster that is cut from it, and so isn't independent of that hybrid's."], "members": [{"member": "I", "r²SCAN+rVV10": 1.05, "CCSD(T) on a cluster": 1.06, "HSE06-D3(BJ)": 0.75, "rev-vdW-DF2": 0.85, "RPBE": 1.92, "ωB97M-V on a cluster": 0.93}, {"member": "NEt₂", "note": "Its own record lists a doubt.", "r²SCAN+rVV10": 0.61, "HSE06-D3(BJ)": 0.4, "rev-vdW-DF2": 0.51, "RPBE": 2.52, "ωB97M-V on a cluster": 0.5}, {"member": "NHtBu", "r²SCAN+rVV10": 0.88, "HSE06-D3(BJ)": 0.68, "rev-vdW-DF2": 0.76, "RPBE": 2.43, "ωB97M-V on a cluster": 0.86}], "agreement": {"margin": 0.03, "all methods but CCSD(T) on a cluster and RPBE and ωB97M-V on a cluster": {"on_each_member's_sign": {"agree": 3, "disagree": 0}, "on_each_pair's_order": {"agree": 3, "disagree": 0}}, "all methods": {"on_each_member's_sign": {"agree": 3, "disagree": 0}, "on_each_pair's_order": {"agree": 0, "disagree": 3}}, "HSE06-D3(BJ) against r²SCAN+rVV10": {"on_each_member's_sign": {"agree": 3, "disagree": 0}, "on_each_pair's_order": {"agree": 3, "disagree": 0}, "mean_difference": -0.237, "mean_absolute_difference_as_percent_of_the_mean_size": 28.0, "mean_absolute_difference_in_changes_between_members_as_percent_of_their_mean_size": 22.7}, "rev-vdW-DF2 against r²SCAN+rVV10": {"on_each_member's_sign": {"agree": 3, "disagree": 0}, "on_each_pair's_order": {"agree": 3, "disagree": 0}, "mean_difference": -0.14, "mean_absolute_difference_as_percent_of_the_mean_size": 16.5, "mean_absolute_difference_in_changes_between_members_as_percent_of_their_mean_size": 22.7}, "RPBE against r²SCAN+rVV10": {"on_each_member's_sign": {"agree": 3, "disagree": 0}, "on_each_pair's_order": {"agree": 0, "disagree": 3}, "mean_difference": 1.44, "mean_absolute_difference_as_percent_of_the_mean_size": 170.5, "mean_absolute_difference_in_changes_between_members_as_percent_of_their_mean_size": 236.4}, "ωB97M-V on a cluster against r²SCAN+rVV10": {"on_each_member's_sign": {"agree": 3, "disagree": 0}, "on_each_pair's_order": {"agree": 3, "disagree": 0}, "mean_difference": -0.0833, "mean_absolute_difference_as_percent_of_the_mean_size": 9.8, "mean_absolute_difference_in_changes_between_members_as_percent_of_their_mean_size": 22.7}}}, {"quantity": "the adsorption energy, in eV", "methods_and_checks": ["Plane-wave PAW DFT on slabs in VASP 6.6.1, with no zero-point terms. A learned potential proposed the structures, r²SCAN+rVV10 converged them, and any other method is a single point on those. This sort of step hasn't been checked against measurements. Where 17 of our saddles' energies from the gas were set against experiments, mostly for small molecules on silicon and metals, r²SCAN+rVV10 was off by 0.38 eV on average (70% of their mean size), and too low in 16. On the same structures the error was 0.30 eV (55%) in rev-vdW-DF2, 0.28 eV (51%) in RPBE. These checks, and any counts of repeated searches, are from calculations in our DFT code, another code. On our DFT code's structures for 81 cases, VASP's barriers and energies differed from that code's by a mean 0.016 eV in r²SCAN+rVV10 (1.4% of their mean size), by 0.009 eV or less in HSE06-D3(BJ) and RPBE (under 1%), and by 0.031 eV in rev-vdW-DF2 (3%). In the 38 quickest of 64 cases that were repeated whole, r²SCAN+rVV10's values differed by a median 0.013 eV (1%). But three of those searches ended with another path or site, and had values up to fourfold, or 1.5 eV, apart. RPBE has no dispersion term, so can put a state that dispersion binds, as it does a large adsorbed molecule, far too high. The methods' agreement is therefore also counted without it. A value “on a cluster” is a hybrid's on the slab, corrected to the named method on a cluster that is cut from it, and so isn't independent of that hybrid's."], "members": [{"member": "I", "r²SCAN+rVV10": -0.38, "CCSD(T) on a cluster": -0.58, "HSE06-D3(BJ)": -0.62, "rev-vdW-DF2": -0.43, "RPBE": 0.29, "ωB97M-V on a cluster": -0.58}, {"member": "NEt₂", "note": "Its own record lists a doubt.", "r²SCAN+rVV10": -0.64, "HSE06-D3(BJ)": -0.77, "rev-vdW-DF2": -0.68, "RPBE": 0.5, "ωB97M-V on a cluster": -0.75}, {"member": "NHtBu", "r²SCAN+rVV10": -0.57, "HSE06-D3(BJ)": -0.71, "rev-vdW-DF2": -0.6, "RPBE": 0.38, "ωB97M-V on a cluster": -0.67}], "agreement": {"margin": 0.03, "all methods but CCSD(T) on a cluster and RPBE and ωB97M-V on a cluster": {"on_each_member's_sign": {"agree": 3, "disagree": 0}, "on_each_pair's_order": {"agree": 3, "disagree": 0}}, "all methods": {"on_each_member's_sign": {"agree": 0, "disagree": 3}, "on_each_pair's_order": {"agree": 0, "disagree": 3}}, "HSE06-D3(BJ) against r²SCAN+rVV10": {"on_each_member's_sign": {"agree": 3, "disagree": 0}, "on_each_pair's_order": {"agree": 3, "disagree": 0}, "mean_difference": -0.17, "mean_absolute_difference_as_percent_of_the_mean_size": 32.1, "mean_absolute_difference_in_changes_between_members_as_percent_of_their_mean_size": 42.3}, "rev-vdW-DF2 against r²SCAN+rVV10": {"on_each_member's_sign": {"agree": 3, "disagree": 0}, "on_each_pair's_order": {"agree": 3, "disagree": 0}, "mean_difference": -0.04, "mean_absolute_difference_as_percent_of_the_mean_size": 7.5, "mean_absolute_difference_in_changes_between_members_as_percent_of_their_mean_size": 7.7}, "RPBE against r²SCAN+rVV10": {"on_each_member's_sign": {"agree": 0, "disagree": 3}, "on_each_pair's_order": {"agree": 0, "disagree": 3}, "mean_difference": 0.92, "mean_absolute_difference_as_percent_of_the_mean_size": 173.6, "mean_absolute_difference_in_changes_between_members_as_percent_of_their_mean_size": 180.8}, "ωB97M-V on a cluster against r²SCAN+rVV10": {"on_each_member's_sign": {"agree": 3, "disagree": 0}, "on_each_pair's_order": {"agree": 3, "disagree": 0}, "mean_difference": -0.137, "mean_absolute_difference_as_percent_of_the_mean_size": 25.8, "mean_absolute_difference_in_changes_between_members_as_percent_of_their_mean_size": 38.5}}}, {"quantity": "the reaction energy, in eV", "methods_and_checks": ["Plane-wave PAW DFT on slabs in VASP 6.6.1, with no zero-point terms. A learned potential proposed the structures, r²SCAN+rVV10 converged them, and any other method is a single point on those. This sort of step hasn't been checked against measurements. Where 17 of our saddles' energies from the gas were set against experiments, mostly for small molecules on silicon and metals, r²SCAN+rVV10 was off by 0.38 eV on average (70% of their mean size), and too low in 16. On the same structures the error was 0.30 eV (55%) in rev-vdW-DF2, 0.28 eV (51%) in RPBE. These checks, and any counts of repeated searches, are from calculations in our DFT code, another code. On our DFT code's structures for 81 cases, VASP's barriers and energies differed from that code's by a mean 0.016 eV in r²SCAN+rVV10 (1.4% of their mean size), by 0.009 eV or less in HSE06-D3(BJ) and RPBE (under 1%), and by 0.031 eV in rev-vdW-DF2 (3%). In the 38 quickest of 64 cases that were repeated whole, r²SCAN+rVV10's values differed by a median 0.013 eV (1%). But three of those searches ended with another path or site, and had values up to fourfold, or 1.5 eV, apart. RPBE has no dispersion term, so can put a state that dispersion binds, as it does a large adsorbed molecule, far too high. The methods' agreement is therefore also counted without it. A value “on a cluster” is a hybrid's on the slab, corrected to the named method on a cluster that is cut from it, and so isn't independent of that hybrid's."], "members": [{"member": "I", "r²SCAN+rVV10": -0.25, "CCSD(T) on a cluster": -0.35, "HSE06-D3(BJ)": -0.37, "rev-vdW-DF2": -0.3, "RPBE": -0.08, "ωB97M-V on a cluster": -0.36}, {"member": "NEt₂", "note": "Its own record lists a doubt.", "r²SCAN+rVV10": 0.09, "HSE06-D3(BJ)": 0.03, "rev-vdW-DF2": 0.04, "RPBE": 0.54, "ωB97M-V on a cluster": 0.05}, {"member": "NHtBu", "r²SCAN+rVV10": 0.07, "HSE06-D3(BJ)": 0.0, "rev-vdW-DF2": 0.01, "RPBE": 0.53, "ωB97M-V on a cluster": 0.03}], "agreement": {"margin": 0.03, "all methods but CCSD(T) on a cluster and RPBE and ωB97M-V on a cluster": {"on_each_member's_sign": {"agree": 1, "disagree": 0, "too_close_to_tell": 2}, "on_each_pair's_order": {"agree": 2, "disagree": 0, "too_close_to_tell": 1}}, "all methods": {"on_each_member's_sign": {"agree": 1, "disagree": 0, "too_close_to_tell": 2}, "on_each_pair's_order": {"agree": 2, "disagree": 0, "too_close_to_tell": 1}}, "HSE06-D3(BJ) against r²SCAN+rVV10": {"on_each_member's_sign": {"agree": 1, "disagree": 0, "too_close_to_tell": 2}, "on_each_pair's_order": {"agree": 2, "disagree": 0, "too_close_to_tell": 1}, "mean_difference": -0.0833, "mean_absolute_difference_as_percent_of_the_mean_size": 61.0, "mean_absolute_difference_in_changes_between_members_as_percent_of_their_mean_size": 17.6}, "rev-vdW-DF2 against r²SCAN+rVV10": {"on_each_member's_sign": {"agree": 2, "disagree": 0, "too_close_to_tell": 1}, "on_each_pair's_order": {"agree": 2, "disagree": 0, "too_close_to_tell": 1}, "mean_difference": -0.0533, "mean_absolute_difference_as_percent_of_the_mean_size": 39.0, "mean_absolute_difference_in_changes_between_members_as_percent_of_their_mean_size": 2.9}, "RPBE against r²SCAN+rVV10": {"on_each_member's_sign": {"agree": 3, "disagree": 0}, "on_each_pair's_order": {"agree": 2, "disagree": 0, "too_close_to_tell": 1}, "mean_difference": 0.36, "mean_absolute_difference_as_percent_of_the_mean_size": 263.4, "mean_absolute_difference_in_changes_between_members_as_percent_of_their_mean_size": 85.3}, "ωB97M-V on a cluster against r²SCAN+rVV10": {"on_each_member's_sign": {"agree": 2, "disagree": 0, "too_close_to_tell": 1}, "on_each_pair's_order": {"agree": 2, "disagree": 0, "too_close_to_tell": 1}, "mean_difference": -0.0633, "mean_absolute_difference_as_percent_of_the_mean_size": 46.3, "mean_absolute_difference_in_changes_between_members_as_percent_of_their_mean_size": 20.6}}}]}